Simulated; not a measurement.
{"material": "amorphous SiO₂/largely crystalline HfO₂ with an oxide layer of 50% Sn and 50% Zr", "family": "dipole layers between amorphous silica and largely crystalline hafnia", "design": {"dopant": "Zr", "codopant": "Sn", "share": 50}, "added_cations_1e14_per_cm2": {"Sn": 3.63, "Zr": 3.63}, "method": "Learned potentials made this structure. NEP89 quenched the two films, and PET-MAD relaxed them, and then, with every mass set to 25 u, melted the middle of the stack at 5000 K, held it at 3200 K for 4.5 ps, cooled it to 1400 K in 9 ps and then to 100 K, and relaxed it. r²SCAN at 500 eV (PAW, Γ point, dipole correction) then relaxed it for up to 12 steps, towards 0.12 eV/Å. Atoms tagged 0 stayed where the potentials put them, and those tagged 2 moved as one body. The undoped stacks' and crystalline oxides' values were calculated beforehand in the DFT code, with the same PAW files. A threshold shift is the vacuum step of a blank, which is the same stack with a layer of HfO₂, less this stack's.", "check_against_measurements": "This method missed its check: for six elements, differences between mean shifts were 0.32 V off, where 0.25 was allowed and predicting no change gives 0.44. That supports a large change's direction, and not its size. The other quantities are unchecked. No measured shift was compared for Sn. No measured shift was compared for Zr.", "limits": "There is no silicon channel, gate metal or fixed charge, and the layer was put at the interface by hand. The potentials have no explicit long-range electrostatics. PET-MAD's energies favour large dipoles more than r²SCAN's do, so it probably exaggerates differences between layers. The slab's free faces can set its gap. The melt's height is fixed by an assumed volume for each oxide, which the added thickness mostly repeats.", "note": "This is one small glass. Its step scatters from glass to glass by 0.6 to 1.2 V, depending on the layer, so only the mean of many is a prediction. A state's shares are as the DFT code divides it among the atoms, and another division would give other shares.", "zero_of_the_shifts": "The blank only adds HfO₂ to HfO₂, which should shift nothing, yet its vacuum step lies 0.26 ± 0.05 V from that of the stack with no layer, for an unknown cause. So the zero of these shifts is unsure by about that much, and those from the blank were mostly more negative than the measured ones. This layer's mean shift is negative from the blank and positive from the stack with no layer, so the calculation doesn't show which way it moves a threshold.", "threshold_shift_of_all_cells_V": {"mean": -0.092, "standard_error": 0.066, "cells": 121, "mean_from_the_stack_with_no_layer": 0.193}, "r2SCAN": {"vacuum_step_hafnia_less_silica_eV": -1.33, "slab_gap_eV": 3.6, "highest_filled_state_shares": {"O": 0.95, "Si": 0.0, "Hf": 0.04, "Zr": 0.0, "Sn": 0.0}, "lowest_empty_state_shares": {"O": 0.57, "Si": 0.07, "Hf": 0.01, "Zr": 0.01, "Sn": 0.34}, "threshold_shift_V": -0.039, "largest_force_left_eV_per_angstrom": 0.086, "dopants": {"Sn": {"effective_coordination_number": 4.32, "oxygen_bond_angstrom": 1.976, "share_of_its_oxygens_on_Si": 0.5, "share_of_its_oxygens_on_Hf": 0.39}, "Zr": {"effective_coordination_number": 6.0, "oxygen_bond_angstrom": 2.108, "share_of_its_oxygens_on_Si": 0.15, "share_of_its_oxygens_on_Hf": 0.75}}, "Si_O_Si_bridges": 42, "oxygens_on_one_Si": 12, "O_O_bonds": 0}, "structure_from_the_learned_potentials": {"cell_angstrom": [10.5, 10.5, 29.0], "elements": "O O Si O O O O Si Si O O Si O O O Si O O Si Si Si O O Si O O O Si O O Si Si O O O O O Si Si O O O Si Si O O Si O O Si O O O O O O O O O Si O Si Si O O O O Si Si O O Si Hf O O O Hf Hf O O O Hf O Hf O Hf Hf O O Hf Hf O O O O Hf O O O O Hf Hf O Hf Hf O O O O O O O O O Hf Hf Hf Hf O O O O O Hf O O Hf O O O O Hf O O O Hf Hf O O O Hf O O O O O O O O O O Zr O O Sn Sn Zr O Zr O O Sn O Sn O O O Zr", "tags": "100010111010110001101101111100110011101101010001000101011110010100001000112212121111212222222122211212122112112211121222122111111112122211221221111111111111111111111111", "positions_angstrom": [[7.912, 0.192, 10.33], [0.514, 7.755, 7.902], [7.578, 5.099, 5.94], [5.448, 2.96, 7.294], [0.08, 9.662, 10.608], [6.96, 9.418, 5.723], [7.916, 1.592, 16.016], [2.968, 3.394, 12.91], [3.297, 0.146, 9.412], [1.35, 4.02, 5.356], [5.654, 10.492, 17.861], [0.034, 3.964, 6.34], [10.009, 1.553, 11.096], [2.484, 8.572, 11.455], [3.249, 5.728, 5.586], [6.077, 6.374, 8.194], [7.47, 6.648, 5.366], [9.749, 6.288, 9.606], [9.538, 0.335, 10.15], [3.808, 7.034, 6.35], [5.706, 2.864, 11.678], [8.899, 6.618, 18.1], [5.039, 7.69, 5.521], [1.498, 1.062, 14.076], [9.302, 4.698, 11.563], [5.871, 2.036, 10.242], [8.06, 2.729, 9.272], [6.029, 6.037, 11.225], [6.71, 7.757, 7.627], [0.316, 5.029, 7.532], [7.124, 1.335, 9.411], [4.124, 8.64, 11.326], [4.504, 6.445, 7.724], [2.979, 3.756, 7.427], [6.859, 2.169, 12.604], [2.343, 0.541, 10.671], [7.536, 6.609, 11.53], [4.164, 3.02, 8.251], [9.129, 6.261, 11.139], [1.244, 10.329, 13.011], [4.05, 3.232, 5.103], [1.904, 5.891, 9.426], [5.555, 2.891, 5.688], [1.492, 9.898, 11.476], [9.461, 0.794, 8.534], [3.743, 1.508, 8.66], [9.966, 0.881, 7.004], [4.729, 9.492, 12.562], [0.534, 10.145, 6.692], [2.902, 4.169, 5.836], [2.411, 9.718, 8.431], [6.095, 5.874, 9.656], [6.595, 4.036, 5.176], [4.248, 2.55, 12.312], [0.008, 2.388, 6.728], [1.728, 2.383, 13.157], [4.428, 8.696, 15.078], [1.089, 3.473, 9.754], [4.425, 9.576, 10.0], [0.559, 6.25, 8.542], [9.084, 4.483, 5.774], [5.499, 9.17, 13.932], [1.488, 8.949, 7.346], [3.847, 3.902, 9.632], [8.576, 0.774, 6.194], [6.12, 1.372, 5.513], [6.996, 5.216, 7.475], [7.029, 0.372, 6.449], [2.351, 4.444, 10.125], [2.605, 8.134, 6.46], [6.599, 0.377, 8.073], [6.583, 7.89, 6.002], [4.631, 4.062, 15.911], [2.988, 9.165, 20.041], [6.531, 5.594, 23.889], [1.612, 0.346, 22.083], [4.416, 3.852, 19.688], [2.723, 9.092, 22.365], [0.464, 9.139, 16.515], [9.389, 3.844, 21.884], [3.106, 3.84, 18.064], [1.775, 5.565, 18.582], [8.165, 3.714, 18.253], [9.573, 3.836, 19.772], [4.088, 2.096, 23.853], [7.116, 9.162, 18.404], [0.136, 0.342, 23.47], [4.142, 0.346, 21.889], [9.337, 2.095, 23.844], [2.726, 2.095, 22.374], [7.973, 5.593, 22.361], [9.336, 5.598, 23.84], [6.532, 9.088, 23.889], [3.031, 2.17, 20.215], [1.28, 2.094, 23.897], [5.387, 0.34, 23.474], [4.139, 3.842, 21.89], [8.424, 8.877, 16.882], [9.303, 6.804, 14.897], [6.858, 3.841, 22.082], [4.598, 7.342, 19.788], [5.386, 7.34, 23.467], [0.536, 3.909, 18.204], [5.387, 3.842, 23.475], [7.974, 2.092, 22.367], [8.235, 5.557, 20.259], [2.992, 5.438, 20.248], [1.609, 3.844, 22.084], [5.593, 5.536, 20.024], [5.55, 9.149, 19.995], [9.386, 7.342, 21.878], [6.859, 0.342, 22.08], [0.297, 5.569, 20.075], [0.189, 9.297, 19.928], [6.809, 2.132, 17.87], [0.134, 3.843, 23.472], [9.435, 0.095, 16.073], [2.723, 5.595, 22.367], [1.278, 5.596, 23.891], [9.39, 0.347, 21.882], [5.217, 2.007, 16.382], [4.137, 7.341, 21.883], [6.531, 2.09, 23.893], [4.396, 0.296, 19.708], [8.302, 2.148, 20.319], [0.323, 2.175, 20.104], [9.553, 0.542, 19.801], [5.532, 2.056, 19.523], [5.848, 4.515, 11.752], [3.12, 9.026, 17.076], [0.862, 7.444, 18.503], [0.134, 7.343, 23.464], [8.239, 8.976, 20.097], [1.606, 7.344, 22.072], [4.089, 9.091, 23.839], [7.973, 9.092, 22.359], [7.093, 5.52, 18.577], [8.187, 0.567, 18.292], [6.857, 7.342, 22.072], [1.28, 9.09, 23.889], [9.791, 7.344, 19.849], [9.338, 9.094, 23.835], [4.087, 5.596, 23.845], [3.497, 6.759, 18.241], [9.79, 7.402, 12.092], [5.828, 0.118, 14.66], [4.846, 7.158, 11.455], [2.852, 0.792, 14.968], [3.384, 3.964, 14.364], [2.525, 4.493, 11.761], [8.998, 9.84, 14.31], [10.106, 7.338, 16.563], [6.7, 8.15, 13.71], [3.055, 0.696, 18.103], [8.652, 8.072, 13.568], [9.704, 3.28, 10.296], [4.189, 0.111, 16.213], [0.38, 0.683, 18.082], [1.56, 9.456, 18.362], [6.191, 7.343, 18.296], [5.718, 4.094, 17.907], [6.665, 1.978, 14.544], [1.584, 6.321, 16.391], [3.388, 7.254, 16.254], [4.776, 5.994, 15.873], [6.275, 3.864, 14.905], [0.305, 1.217, 15.138], [1.7, 2.267, 18.612]]}, "structure_after_r2SCAN": {"cell_angstrom": [10.5, 10.5, 29.0], "elements": "O O Si O O O O Si Si O O Si O O O Si O O Si Si Si O O Si O O O Si O O Si Si O O O O O Si Si O O O Si Si O O Si O O Si O O O O O O O O O Si O Si Si O O O O Si Si O O Si Hf O O O Hf Hf O O O Hf O Hf O Hf Hf O O Hf Hf O O O O Hf O O O O Hf Hf O Hf Hf O O O O O O O O O Hf Hf Hf Hf O O O O O Hf O O Hf O O O O Hf O O O Hf Hf O O O Hf O O O O O O O O O O Zr O O Sn Sn Zr O Zr O O Sn O Sn O O O Zr", "tags": "100010111010110001101101111100110011101101010001000101011110010100001000112212121111212222222122211212122112112211121222122111111112122211221221111111111111111111111111", "positions_angstrom": [[7.909, 0.198, 10.324], [0.514, 7.755, 7.902], [7.578, 5.099, 5.94], [5.448, 2.96, 7.294], [0.089, 9.657, 10.554], [6.96, 9.418, 5.723], [7.938, 1.678, 15.888], [2.959, 3.396, 12.842], [3.312, 0.14, 9.391], [1.35, 4.02, 5.356], [5.643, 10.54, 17.702], [0.034, 3.964, 6.34], [10.009, 1.543, 11.098], [2.494, 8.545, 11.389], [3.249, 5.728, 5.586], [6.077, 6.374, 8.194], [7.47, 6.648, 5.366], [9.747, 6.272, 9.586], [9.534, 0.334, 10.142], [3.808, 7.034, 6.35], [5.71, 2.895, 11.626], [8.921, 6.674, 17.914], [5.039, 7.69, 5.521], [1.489, 1.074, 13.952], [9.348, 4.695, 11.561], [5.871, 2.063, 10.195], [8.078, 2.734, 9.267], [6.054, 6.061, 11.227], [6.71, 7.757, 7.627], [0.316, 5.029, 7.532], [7.132, 1.344, 9.398], [4.133, 8.642, 11.261], [4.504, 6.445, 7.724], [2.979, 3.756, 7.427], [6.883, 2.21, 12.531], [2.366, 0.524, 10.656], [7.573, 6.602, 11.544], [4.164, 3.02, 8.251], [9.162, 6.253, 11.128], [1.237, 10.288, 12.954], [4.05, 3.232, 5.103], [1.91, 5.9, 9.411], [5.555, 2.891, 5.688], [1.5, 9.869, 11.421], [9.461, 0.794, 8.534], [3.743, 1.508, 8.66], [9.966, 0.881, 7.004], [4.709, 9.557, 12.46], [0.534, 10.145, 6.692], [2.902, 4.169, 5.836], [2.411, 9.718, 8.431], [6.149, 5.914, 9.66], [6.595, 4.036, 5.176], [4.259, 2.57, 12.264], [0.008, 2.388, 6.728], [1.72, 2.368, 12.999], [4.462, 8.764, 14.955], [1.102, 3.47, 9.736], [4.444, 9.557, 9.929], [0.559, 6.25, 8.542], [9.084, 4.483, 5.774], [5.52, 9.25, 13.806], [1.488, 8.949, 7.346], [3.86, 3.917, 9.617], [8.576, 0.774, 6.194], [6.12, 1.372, 5.513], [6.996, 5.216, 7.475], [7.029, 0.372, 6.449], [2.358, 4.455, 10.099], [2.605, 8.134, 6.46], [6.599, 0.377, 8.073], [6.583, 7.89, 6.002], [4.617, 4.138, 15.807], [3.017, 9.224, 19.835], [6.56, 5.67, 23.689], [1.641, 0.422, 21.883], [4.438, 3.936, 19.504], [2.752, 9.169, 22.165], [0.485, 9.203, 16.32], [9.418, 3.92, 21.685], [3.142, 3.902, 17.846], [1.792, 5.639, 18.385], [8.196, 3.811, 18.063], [9.606, 3.928, 19.575], [4.117, 2.172, 23.653], [7.125, 9.234, 18.238], [0.165, 0.418, 23.27], [4.171, 0.422, 21.689], [9.366, 2.171, 23.644], [2.755, 2.172, 22.174], [8.002, 5.669, 22.161], [9.364, 5.674, 23.64], [6.561, 9.165, 23.69], [3.041, 2.256, 20.016], [1.308, 2.17, 23.697], [5.416, 0.416, 23.274], [4.168, 3.919, 21.69], [8.464, 8.936, 16.74], [9.245, 6.836, 14.769], [6.887, 3.917, 21.882], [4.616, 7.427, 19.594], [5.415, 7.417, 23.268], [0.559, 3.987, 18.019], [5.416, 3.918, 23.275], [8.003, 2.169, 22.167], [8.264, 5.644, 20.065], [3.01, 5.502, 20.044], [1.638, 3.92, 21.884], [5.616, 5.621, 19.847], [5.581, 9.226, 19.836], [9.415, 7.418, 21.678], [6.888, 0.418, 21.88], [0.326, 5.652, 19.883], [0.217, 9.383, 19.734], [6.861, 2.227, 17.75], [0.163, 3.92, 23.273], [9.438, 0.163, 15.938], [2.752, 5.671, 22.167], [1.307, 5.672, 23.691], [9.419, 0.423, 21.682], [5.247, 2.077, 16.236], [4.166, 7.417, 21.683], [6.56, 2.166, 23.694], [4.413, 0.36, 19.52], [8.306, 2.232, 20.097], [0.339, 2.251, 19.907], [9.578, 0.621, 19.61], [5.54, 2.129, 19.35], [5.844, 4.539, 11.72], [3.134, 9.072, 16.911], [0.883, 7.518, 18.314], [0.163, 7.419, 23.265], [8.264, 9.033, 19.912], [1.634, 7.42, 21.873], [4.118, 9.167, 23.64], [8.002, 9.168, 22.159], [7.108, 5.614, 18.396], [8.185, 0.619, 18.128], [6.886, 7.419, 21.872], [1.309, 9.166, 23.69], [9.813, 7.424, 19.657], [9.367, 9.17, 23.635], [4.116, 5.672, 23.645], [3.534, 6.806, 18.041], [9.834, 7.425, 12.027], [5.844, 0.19, 14.532], [4.867, 7.177, 11.441], [2.842, 0.829, 14.844], [3.325, 3.945, 14.312], [2.537, 4.529, 11.726], [8.992, 9.893, 14.175], [10.123, 7.399, 16.387], [6.704, 8.22, 13.567], [3.055, 0.759, 17.926], [8.647, 8.125, 13.448], [9.725, 3.272, 10.296], [4.206, 0.165, 16.067], [0.372, 0.762, 17.88], [1.562, 9.533, 18.16], [6.203, 7.423, 18.105], [5.742, 4.176, 17.749], [6.649, 2.068, 14.462], [1.597, 6.386, 16.201], [3.396, 7.313, 16.067], [4.776, 6.065, 15.652], [6.26, 3.955, 14.778], [0.29, 1.284, 14.993], [1.713, 2.34, 18.416]]}, "run_times": ["melt and quench of 2 cells with the learned potential PET-MAD, 64 runs (168 atoms): 2,034 to 7,077 s each on 4 vCPUs (AMD EPYC, Intel Xeon).", "r²SCAN relaxation, 127 runs (168 atoms): 129 to 1,223 s each on 16 vCPUs (AMD EPYC, Intel Xeon).", "HSE06 single point, 4 runs (168 atoms): 592 to 696 s each on 16 vCPUs (AMD EPYC, Intel Xeon)."]}